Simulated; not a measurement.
{"formula": "La2AgAs", "space_group": "Cmcm", "property": "orbital make-up of the electronic states", "method": {"name": "r²SCAN+rVV10, with Löwdin's projections of the states", "program": "our DFT code", "known_error": "In our tests on 61 crystals, our DFT code and VASP agreed within 0.05 eV on a centre and 1 point on a share nine times in ten, but another choice of orbitals often changes a share by 10 to 60% of itself, and typically moves a centre by 0.1 eV, or by 0.3 for an early metal's d and 0.7 for a metal's p."}, "notes": ["Our DFT code projects the states on free atoms' orbitals, made orthogonal by Löwdin's method, and our own script averages over energy, so counts and shares are approximate.", "A shell's centre is the mean energy of the middle 80% of its filled states, over all its element's atoms, and its marks are the means around their 10% and 90% points. Its count includes its share of the bonds, so a formally empty shell has one too.", "Energies are from the Fermi level, and states are counted down to −12 eV, or −17 for La 5d, As 4s and As 4p. A shell may have gaps between its marks, so its centre is a mean and needn't be a level. Weight in a distant band can pull a mark far out, and the centre too.", "Densities of states are of both spins, and are converged to about 5%, except beside narrow peaks and in dips. Those at the Fermi level are averaged over about 0.1 eV, so beside a steep edge they take in its tail.", "The rest of the states lies in shells that aren't named, such as most elements' outer s, or in no orbital, as between the atoms. Most metals' empty p shells aren't projected on, so their neighbours' counts and shares take in part of that weight.", "The d shell of La is wide enough to take in part of the neighbours' states, so its weight in the filled states and at the Fermi level can be too high.", "The f shell of La is empty in the free atom, so its count is mixed in from other states, and its weight in the filled states and at the Fermi level depends much on the projection."], "caution": "The crystal's structure or ground state is in some doubt; see the notes after the results.", "structure": {"cell": {"a": 4.166, "b": 19.439, "c": 5.895}, "sites": [["La", "4c", 0, 0.0785, 0.25], ["La", "4c", 0, 0.302, 0.25], ["Ag", "4c", 0, 0.4613, 0.25], ["As", "4c", 0, 0.6901, 0.25]], "relaxed_in": "r²SCAN+rVV10", "starting_structure": "a calculated one from the Open Quantum Materials Database"}, "values": {"filled_shells": {"La 5d": {"electrons_per_atom": 2.1, "centre_eV": -2.02, "lower_mark_eV": null, "upper_mark_eV": -0.2}, "La 4f": {"electrons_per_atom": 0.1, "centre_eV": -2.05, "lower_mark_eV": -5.4, "upper_mark_eV": -0.2}, "Ag 4d": {"electrons_per_atom": 9.8, "centre_eV": -4.94, "lower_mark_eV": -5.2, "upper_mark_eV": -4.6}, "As 4s": {"electrons_per_atom": 1.4, "centre_eV": -10.45, "lower_mark_eV": -10.7, "upper_mark_eV": -9.9}, "As 4p": {"electrons_per_atom": 3.6, "centre_eV": -2.56, "lower_mark_eV": -3.5, "upper_mark_eV": -1.8}}, "states_at_the_fermi_level_per_eV_per_atom": 0.52, "mean_states_per_eV_per_atom_in_ranges_from_the_fermi_level": {"−1.5 to 0 eV": 0.37, "−0.3 to 0 eV": 0.71, "0 to 0.3 eV": 0.49, "0 to 1.5 eV": 0.87}, "shares_at_the_fermi_level_percent": {"La 5d": 71, "La 4f": 6, "As 4p": 4, "Ag 4d": 1, "the rest": 18}, "states_at_the_fermi_level_per_eV_per_atom_of_its_element": {"La 5d": 0.74, "La 4f": 0.059, "Ag 4d": 0.025, "As 4s": 0.009, "As 4p": 0.074}}, "ground_state": {"method": "r²SCAN+rVV10", "program": "our DFT code", "energy_above_hull_meV_per_atom": 118, "magnetic_order": "ferromagnetic", "kind_of_order_is_decided_in_this_method": false}, "notes_on_the_results": {"notes": ["Part of La 5d lies far down, among the s bands, which pull its lower mark down to −6.2 eV, so that isn't given as a value.", "Within 1.5 eV of the Fermi level the density of states, per eV and atom and averaged over about 0.1 eV, is highest (2.29) at the upper end of that range. Within 1.5 eV of the Fermi level it is lowest (0.092) at −1.05 eV.", "The remaining notes are on the crystal's structure and ground state.", "The magnetic order is undecided, since a rougher run with opposed spins, which are slight within the atomic spheres, ended near or below parallel spins and wasn't followed up. DFT often gives a metal weak moments that the real one lacks, so this one's may not be real."]}, "run_times": {"this_property": ["Our DFT code, r²SCAN+rVV10 single point with density of states (8 atoms, 486 k-points, 2,816-point k-mesh for the density of states, spin-polarised): 3.1 min on 16 vCPUs (Intel Xeon)."]}}